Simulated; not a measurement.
{"material": "amorphous SiO₂/largely crystalline HfO₂ with an oxide layer of 50% Al and 50% Tc", "family": "dipole layers between amorphous silica and largely crystalline hafnia", "design": {"dopant": "Tc", "codopant": "Al", "share": 50}, "added_cations_1e14_per_cm2": {"Al": 3.63, "Tc": 3.63}, "method": "Learned potentials made this structure. NEP89 quenched the two films, and PET-MAD relaxed them, and then, with every mass set to 25 u, melted the middle of the stack at 5000 K, held it at 3200 K for 4.5 ps, cooled it to 1400 K in 9 ps and then to 100 K, and relaxed it. r²SCAN at 500 eV (PAW, Γ point, dipole correction) then relaxed it for up to 12 steps, towards 0.12 eV/Å. Atoms tagged 0 stayed where the potentials put them, and those tagged 2 moved as one body. The undoped stacks' and crystalline oxides' values were calculated beforehand in the DFT code, with the same PAW files. A threshold shift is the vacuum step of a blank, which is the same stack with a layer of HfO₂, less this stack's. In trials with Tc alone, no chain of bonds joined the silica to the hafnia in 8 of 11 cells. The shift of such a cell is that of two separate faces with the oxide between them, and not of a bonded gate stack.", "check_against_measurements": "This method missed its check: for six elements, differences between mean shifts were 0.32 V off, where 0.25 was allowed and predicting no change gives 0.44. That supports a large change's direction, and not its size. The other quantities are unchecked. Measured with Al alone, in other stacks: +40 mV for each 10¹⁴/cm² (Suarez-Segovia et al., IEEE Electron Device Letters), and +0.12 V for 0.56 nm of its oxide (Zheng et al., IEEE Transactions on Electron Devices, 2022). No measured shift was compared for Tc.", "limits": "There is no silicon channel, gate metal or fixed charge, and the layer was put at the interface by hand. The potentials have no explicit long-range electrostatics. PET-MAD's energies favour large dipoles more than r²SCAN's do, so it probably exaggerates differences between layers. The slab's free faces can set its gap. The melt's height is fixed by an assumed volume for each oxide, which the added thickness mostly repeats.", "note": "This is one small glass. Its step scatters from glass to glass by 0.6 to 1.2 V, depending on the layer, so only the mean of many is a prediction. A state's shares are as the DFT code divides it among the atoms, and another division would give other shares.", "zero_of_the_shifts": "The blank only adds HfO₂ to HfO₂, which should shift nothing, yet its vacuum step lies 0.26 ± 0.05 V from that of the stack with no layer, for an unknown cause. So the zero of these shifts is unsure by about that much, and those from the blank were mostly more negative than the measured ones.", "left_out_of_the_mean_because": "the gap was under 0.2 eV", "r2SCAN": {"vacuum_step_hafnia_less_silica_eV": -1.122, "slab_gap_eV": 0.01, "highest_filled_state_shares": {"O": 0.44, "Si": 0.0, "Hf": 0.02, "Al": 0.01, "Tc": 0.53}, "lowest_empty_state_shares": {"O": 0.46, "Si": 0.0, "Hf": 0.01, "Al": 0.01, "Tc": 0.52}, "threshold_shift_V": 0.124, "largest_force_left_eV_per_angstrom": 0.089, "dopants": {"Al": {"effective_coordination_number": 3.84, "oxygen_bond_angstrom": 1.755, "share_of_its_oxygens_on_Si": 0.38, "share_of_its_oxygens_on_Hf": 0.25}, "Tc": {"effective_coordination_number": 3.99, "oxygen_bond_angstrom": 1.751, "share_of_its_oxygens_on_Si": 0.06, "share_of_its_oxygens_on_Hf": 0.35}}, "Si_O_Si_bridges": 43, "oxygens_on_one_Si": 10, "O_O_bonds": 1}, "structure_from_the_learned_potentials": {"cell_angstrom": [10.5, 10.5, 31.0], "elements": "O O Si Si Si Si O Si O O O Si O O O O O O O O Si Si Si Si O O O O O O O Si O O O O O O Si O Si O O O Si Si Si Si O O Si Si Si O O O Si O O O O O O Si Si Si O O O O O O Hf O O O Hf O Hf O O Hf Hf O Hf O O O O Hf O Hf Hf O O O O O O O O O O O O O O O O Hf O O Hf Hf O Hf O O O O Hf Hf Hf O Hf Hf Hf Hf O O O O O O Hf O O O O Hf Hf O O Hf Al O Tc O Tc O O O Al O Tc O O O O O O O O O Al Al O O O Tc O O", "tags": "0100001111100111010100100100001000100110110110111110111110110001001100001121112222212221222111221122212121111112122221121212122112112221121121211111111111111111111111111111", "positions_angstrom": [[1.488, 1.186, 7.242], [3.788, 1.54, 10.132], [5.208, 3.607, 6.586], [2.001, 6.512, 8.807], [0.108, 1.765, 7.937], [2.524, 10.424, 7.016], [0.422, 1.616, 9.539], [8.487, 1.347, 12.043], [4.122, 3.223, 12.166], [4.133, 0.661, 12.616], [1.522, 0.998, 17.31], [10.142, 4.735, 8.237], [2.964, 9.984, 8.535], [7.87, 8.19, 10.816], [4.691, 9.622, 10.591], [7.936, 0.54, 13.35], [0.076, 7.246, 5.443], [8.386, 8.172, 13.265], [6.92, 10.474, 6.455], [6.017, 9.306, 12.976], [5.449, 0.636, 6.789], [6.545, 5.991, 6.728], [4.461, 4.78, 12.009], [3.738, 6.014, 6.451], [5.057, 3.62, 8.203], [6.797, 4.082, 10.25], [7.717, 6.801, 5.972], [5.443, 2.107, 6.109], [2.614, 6.814, 5.619], [1.752, 9.341, 6.084], [2.041, 7.344, 10.209], [5.653, 4.68, 9.266], [9.348, 0.839, 7.427], [1.266, 7.563, 7.811], [5.85, 4.717, 18.05], [9.539, 5.99, 7.416], [3.376, 6.123, 8.036], [3.539, 8.558, 12.785], [8.269, 4.324, 10.874], [9.103, 8.836, 6.558], [4.596, 9.639, 12.245], [9.828, 9.884, 10.204], [10.342, 3.314, 7.456], [5.91, 4.968, 12.925], [10.418, 1.286, 17.196], [9.23, 7.217, 6.372], [3.47, 1.824, 11.699], [7.448, 9.496, 13.736], [4.6, 5.189, 10.433], [9.259, 4.396, 9.588], [0.793, 0.916, 10.996], [4.172, 0.146, 9.414], [0.921, 8.462, 10.648], [8.384, 2.987, 11.857], [8.479, 5.753, 11.735], [10.49, 8.896, 9.321], [8.791, 7.376, 11.89], [7.96, 9.428, 8.652], [1.867, 1.89, 11.754], [7.705, 0.53, 10.825], [6.523, 4.466, 6.16], [3.907, 4.44, 6.023], [3.986, 0.092, 6.269], [8.187, 9.632, 10.176], [1.427, 7.761, 6.194], [8.323, 10.082, 7.225], [3.426, 5.69, 12.79], [1.542, 9.909, 11.102], [5.176, 6.732, 6.261], [1.083, 5.178, 8.847], [6.45, 5.825, 8.379], [5.37, 0.556, 8.408], [7.631, 0.546, 21.265], [0.485, 5.269, 19.806], [7.517, 4.174, 23.735], [0.679, 10.329, 19.863], [6.307, 8.763, 19.286], [4.001, 3.352, 20.98], [7.518, 7.955, 25.114], [0.522, 6.708, 23.532], [4.017, 4.18, 23.744], [5.768, 5.291, 24.018], [4.015, 7.958, 25.12], [9.286, 5.433, 21.97], [5.768, 0.046, 24.027], [0.517, 4.179, 23.744], [9.267, 1.409, 25.507], [0.921, 2.913, 20.76], [2.266, 1.414, 25.514], [4.017, 2.71, 25.138], [5.767, 1.411, 25.504], [0.388, 6.623, 21.356], [5.613, 4.5, 19.993], [8.88, 4.62, 17.52], [2.267, 9.106, 25.551], [2.267, 3.858, 25.557], [1.341, 6.144, 16.713], [2.546, 3.47, 18.4], [9.264, 3.854, 25.556], [0.52, 9.433, 23.734], [4.01, 1.461, 23.551], [2.015, 7.926, 20.957], [2.266, 6.664, 25.498], [3.884, 5.683, 19.826], [7.516, 1.456, 23.549], [7.779, 4.778, 19.914], [7.763, 8.064, 17.849], [5.713, 5.688, 21.817], [4.991, 3.888, 15.345], [2.294, 4.289, 20.104], [7.711, 3.579, 14.933], [4.005, 6.709, 23.534], [7.731, 6.743, 21.338], [0.519, 7.956, 25.119], [5.769, 9.102, 25.546], [2.267, 0.052, 24.032], [7.517, 9.429, 23.728], [10.09, 2.284, 15.946], [5.372, 10.125, 17.965], [4.016, 9.433, 23.734], [2.424, 9.506, 19.732], [0.517, 2.709, 25.139], [4.033, 1.432, 21.381], [9.268, 6.659, 25.486], [0.341, 1.088, 21.325], [9.267, 5.29, 24.018], [2.267, 5.296, 24.023], [3.867, 6.928, 21.368], [5.692, 0.485, 21.881], [5.77, 3.856, 25.557], [4.502, 1.921, 17.328], [2.336, 0.353, 21.842], [5.765, 6.662, 25.485], [0.519, 1.461, 23.552], [7.517, 2.707, 25.135], [2.292, 5.554, 21.896], [9.337, 10.363, 21.979], [9.266, 9.099, 25.544], [9.389, 7.569, 20.606], [9.56, 3.667, 19.71], [9.269, 0.046, 24.027], [7.124, 8.771, 21.118], [7.516, 6.703, 23.53], [7.368, 5.913, 17.942], [8.554, 9.109, 16.644], [4.311, 9.687, 15.656], [0.321, 6.54, 15.457], [10.39, 7.659, 11.644], [6.318, 4.634, 14.683], [8.902, 2.141, 20.932], [3.37, 0.85, 19.504], [1.279, 7.078, 14.075], [9.2, 3.718, 16.028], [10.051, 1.024, 12.017], [5.976, 1.32, 18.142], [6.785, 5.972, 15.702], [2.667, 8.711, 17.775], [9.939, 2.223, 18.47], [6.483, 6.742, 19.644], [7.457, 9.396, 15.328], [9.594, 10.4, 17.083], [3.538, 7.147, 15.324], [7.224, 0.182, 19.356], [9.935, 5.083, 15.019], [3.037, 7.151, 13.572], [2.841, 1.831, 18.021], [7.184, 1.761, 17.092], [5.911, 2.34, 19.673], [5.214, 7.616, 17.451], [3.934, 8.348, 16.573], [9.735, 7.791, 15.98], [4.386, 8.6, 20.243]]}, "structure_after_r2SCAN": {"cell_angstrom": [10.5, 10.5, 31.0], "elements": "O O Si Si Si Si O Si O O O Si O O O O O O O O Si Si Si Si O O O O O O O Si O O O O O O Si O Si O O O Si Si Si Si O O Si Si Si O O O Si O O O O O O Si Si Si O O O O O O Hf O O O Hf O Hf O O Hf Hf O Hf O O O O Hf O Hf Hf O O O O O O O O O O O O O O O O Hf O O Hf Hf O Hf O O O O Hf Hf Hf O Hf Hf Hf Hf O O O O O O Hf O O O O Hf Hf O O Hf Al O Tc O Tc O O O Al O Tc O O O O O O O O O Al Al O O O Tc O O", "tags": "0100001111100111010100100100001000100110110110111110111110110001001100001121112222212221222111221122212121111112122221121212122112112221121121211111111111111111111111111111", "positions_angstrom": [[1.488, 1.186, 7.242], [3.764, 1.543, 10.11], [5.208, 3.607, 6.586], [2.001, 6.512, 8.807], [0.108, 1.765, 7.937], [2.524, 10.424, 7.016], [0.395, 1.618, 9.541], [8.468, 1.346, 12.038], [4.074, 3.261, 12.113], [4.109, 0.682, 12.578], [1.339, 1.014, 16.971], [10.142, 4.735, 8.237], [2.964, 9.984, 8.535], [7.847, 8.182, 10.78], [4.682, 9.623, 10.57], [7.895, 0.522, 13.318], [0.076, 7.246, 5.443], [8.356, 8.178, 13.219], [6.92, 10.474, 6.455], [5.976, 9.294, 12.896], [5.449, 0.636, 6.789], [6.545, 5.991, 6.728], [4.357, 4.834, 11.944], [3.738, 6.014, 6.451], [5.057, 3.62, 8.203], [6.786, 4.08, 10.25], [7.717, 6.801, 5.972], [5.443, 2.107, 6.109], [2.614, 6.814, 5.619], [1.752, 9.341, 6.084], [2.031, 7.356, 10.197], [5.653, 4.68, 9.266], [9.348, 0.839, 7.427], [1.266, 7.563, 7.811], [5.656, 4.705, 17.743], [9.539, 5.99, 7.416], [3.376, 6.123, 8.036], [3.467, 8.581, 12.715], [8.262, 4.324, 10.864], [9.103, 8.836, 6.558], [4.546, 9.649, 12.217], [9.814, 9.876, 10.197], [10.342, 3.314, 7.456], [5.802, 5.105, 12.798], [10.243, 1.3, 16.912], [9.23, 7.217, 6.372], [3.441, 1.847, 11.672], [7.384, 9.481, 13.681], [4.557, 5.205, 10.369], [9.246, 4.401, 9.575], [0.768, 0.912, 10.993], [4.172, 0.146, 9.414], [0.903, 8.466, 10.629], [8.382, 2.981, 11.833], [8.462, 5.75, 11.72], [10.474, 8.9, 9.295], [8.762, 7.372, 11.856], [7.96, 9.428, 8.652], [1.839, 1.897, 11.734], [7.699, 0.541, 10.801], [6.523, 4.466, 6.16], [3.907, 4.44, 6.023], [3.986, 0.092, 6.269], [8.172, 9.634, 10.174], [1.427, 7.761, 6.194], [8.323, 10.082, 7.225], [3.275, 5.727, 12.678], [1.522, 9.913, 11.092], [5.176, 6.732, 6.261], [1.083, 5.178, 8.847], [6.45, 5.825, 8.379], [5.37, 0.556, 8.408], [7.39, 0.492, 20.954], [0.261, 5.254, 19.482], [7.275, 4.127, 23.419], [0.448, 10.331, 19.545], [6.037, 8.714, 18.991], [3.74, 3.326, 20.697], [7.276, 7.908, 24.798], [0.28, 6.661, 23.216], [3.775, 4.133, 23.428], [5.526, 5.244, 23.702], [3.773, 7.911, 24.804], [9.055, 5.372, 21.652], [5.526, -0.001, 23.711], [0.275, 4.132, 23.428], [9.025, 1.362, 25.191], [0.679, 2.912, 20.486], [2.024, 1.367, 25.198], [3.775, 2.663, 24.822], [5.525, 1.364, 25.188], [0.151, 6.58, 21.044], [5.37, 4.465, 19.663], [8.697, 4.634, 17.268], [2.025, 9.059, 25.235], [2.025, 3.811, 25.241], [1.22, 6.079, 16.617], [2.351, 3.439, 18.092], [9.022, 3.807, 25.24], [0.278, 9.386, 23.418], [3.768, 1.414, 23.235], [1.765, 7.882, 20.661], [2.024, 6.617, 25.182], [3.643, 5.65, 19.515], [7.274, 1.409, 23.233], [7.54, 4.761, 19.633], [7.633, 8.029, 17.7], [5.467, 5.628, 21.52], [4.722, 4.109, 15.191], [2.06, 4.257, 19.782], [7.533, 3.622, 14.743], [3.763, 6.662, 23.218], [7.487, 6.71, 21.039], [0.277, 7.909, 24.803], [5.527, 9.055, 25.23], [2.025, 0.005, 23.716], [7.275, 9.382, 23.412], [9.874, 2.264, 15.647], [5.115, 10.035, 17.638], [3.774, 9.386, 23.418], [2.189, 9.503, 19.496], [0.275, 2.662, 24.823], [3.811, 1.416, 21.068], [9.026, 6.612, 25.17], [0.093, 1.076, 21.009], [9.025, 5.243, 23.702], [2.025, 5.249, 23.707], [3.623, 6.876, 21.063], [5.456, 0.446, 21.571], [5.528, 3.809, 25.241], [4.308, 1.876, 17.024], [2.107, 0.305, 21.517], [5.523, 6.615, 25.169], [0.277, 1.414, 23.236], [7.275, 2.66, 24.819], [2.047, 5.506, 21.587], [9.107, 10.335, 21.667], [9.024, 9.052, 25.228], [9.153, 7.536, 20.325], [9.328, 3.674, 19.426], [9.027, -0.001, 23.711], [6.897, 8.739, 20.822], [7.274, 6.656, 23.214], [7.167, 5.924, 17.678], [8.459, 9.057, 16.531], [4.128, 9.808, 15.322], [0.233, 6.506, 15.348], [10.358, 7.652, 11.597], [6.14, 4.695, 14.558], [8.66, 2.091, 20.595], [3.16, 0.833, 19.205], [1.171, 7.103, 13.981], [9.032, 3.725, 15.789], [10.031, 1.007, 12.02], [5.792, 1.26, 17.838], [6.668, 6.057, 15.531], [2.512, 8.814, 17.53], [9.784, 2.261, 18.176], [6.222, 6.7, 19.378], [7.324, 9.348, 15.259], [9.431, 10.408, 16.891], [3.463, 7.25, 15.213], [6.969, 0.14, 19.034], [9.882, 5.056, 14.827], [2.936, 7.182, 13.506], [2.662, 1.804, 17.709], [6.99, 1.726, 16.798], [5.675, 2.325, 19.381], [5.092, 7.637, 17.234], [3.858, 8.545, 16.384], [9.666, 7.766, 15.898], [4.147, 8.57, 20.008]]}, "run_times": ["melt and quench of 2 cells with the learned potential PET-MAD, 64 runs (172 atoms): 3,551 to 6,414 s each on 4 vCPUs (AMD EPYC, Intel Xeon).", "r²SCAN relaxation, 128 runs (172 atoms): 168 to 1,793 s each on 16 vCPUs (AMD EPYC, Intel Xeon).", "HSE06 single point, 2 runs (172 atoms): 1,101 to 1,253 s each on 16 vCPUs (AMD EPYC, Intel Xeon)."]}